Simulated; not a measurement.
{"step": "ZnCl* → Zn* + Cl*", "face": "Co(0001)", "about": "Part of a network of reactions for the thermal atomic layer deposition of Co on itself. The slab was cut from the crystal at rev-vdW-DF2's lattice (a = 2.478, c = 4.003 Å), and is 6.0 Å thick, with its lowest 50% of atoms held. It's a magnet in rev-vdW-DF2, with up to 1.7 μB on an atom, and the learned potentials that proposed its structures take no spin. In rev-vdW-DF2's tests of this slab with Cl, CO and an adatom, a finer k-mesh than the energies' moved an energy of adsorption by up to 0.02 eV (1.2%), a wider cell (where the site was the same) by 0.01 eV (0.7%), and more held layers by 0.02 eV (0.9%), where the percentages are of those energies' mean size. r²SCAN+rVV10 makes the clean slab a stronger magnet than rev-vdW-DF2 does (1.80 μB an atom against 1.67), and can stand apart on it: counted from CH₄ and H₂, it puts a C atom 0.67 eV higher, against at most 0.13 on the pure metals without spin.", "method": "Plane-wave PAW DFT in our DFT code. rev-vdW-DF2 made the structures and vibrations, from starts that learned potentials proposed, and r²SCAN+rVV10, optB88-vdW and RPBE are single points on those structures. optB88-vdW is close kin to rev-vdW-DF2, so their agreement shows little, and RPBE has no dispersion, so it binds large fragments too weakly. A star marks what is adsorbed. Each fragment is alone in its cell on a clean face, where a film that grows is crowded and rough. Energies are electronic, with no zero-point energy unless they say so. The slab is Co64, with its lowest 32 atoms held, in a cell of 0.85 nm² by 22.5 Å, with a dipole correction. Its k-mesh is 2×2 shifted for structures and 3×3 shifted for energies, which are extrapolated from a Gaussian smearing of 0.2 eV. Each energy had a search for lower electronic states. rev-vdW-DF2's also tested for a magnet, and the other methods have spin only where it found one. Wavenumbers are with the slab held still, so by the reduced mass the stretch of a bond to one of its atoms is too low, by up to about half where that atom is much the lighter. Reactants and products are each at their lowest found, and apart, from runs that aren't among those timed here. Atoms count as bonded within 1.22 times the sum of their covalent radii plus 0.1 Å, and hollows of different stacking aren't told apart.", "search": "The learned potential PET-MAD began 18 scans and 40 guesses with the bonds half made, and refined the lowest, which it also tried at 24 other places. Another learned potential climbed from 32 copies of the lowest tops. DFT tried 2 of the lowest paths, and a lower one may exist. Moves between sites and conformers are taken to be faster than the step. One calculator jumped between all these structures, which is the likely cause of any warning on its trajectory's energy.", "known_errors": ["Against 15 barriers of small molecules on Ru, Rh, Ir and NiAl, derived from measurements (three are those of functionals that match molecular beams, one of them RPBE), the mean absolute error was 0.41 eV (46% of the mean size) in rev-vdW-DF2, 0.50 (55%) in r²SCAN+rVV10, 0.35 (39%) in optB88-vdW and 0.16 (18%) in RPBE. On average rev-vdW-DF2 put the 7 from the gas 0.56 eV (77%) too low, the 5 splittings on the surface 0.29 eV (31%) too low and the 3 recombinations 0.28 eV (22%) too high. In rev-vdW-DF2, 29 differences between them of over 0.2 eV (0.87 on average) were 58% off, and 86% had the right sign. So rev-vdW-DF2 missed our pass mark (0.2 eV and 25%, with differences under 50% off and 85% right in sign). RPBE met it. Trends between faces are barely tested. No measured case had a halogen, a precursor or a large ligand, or was on Mo or a silicide.", "In all 26 whole reactions that were checked against tabulated enthalpies (of metal halides, carbonyls and RuO₄), all four methods put the way from the gaseous precursor to the film too far uphill, by a mean 1.6 to 1.9 eV a molecule (47% to 57% of the mean size). Their spread doesn't show this error, and how it's shared among the steps is unknown.", "A random 162 steps were searched again on PET-MAD alone, about three times as hard and from another seed. In rev-vdW-DF2 its top was over 0.1 eV lower (about 14% of a typical barrier) in 24, and that much higher in 11. Only 10 of the lower ones were converged saddles that lead to the products, and those were at most 0.5 eV lower.", "As a test of the program alone, VASP made r²SCAN+rVV10 single points on the same structures for 1099 steps of smaller fragments without spin. Its barriers differed from our DFT code's by a mean 0.004 eV (0.6% of their mean size), and by at most 0.03."], "outcome": "In DFT a rough band between a minimum of the reactants and one of the products showed no saddle above both, so the top is the highest minimum on it.", "top_above_the_reactants_eV": {"rev-vdW-DF2": 0.13, "r²SCAN+rVV10": 0.22, "optB88-vdW": 0.13, "RPBE": 0.5, "range": "0.37 eV, 151% of their mean size (0.09 eV without RPBE)"}, "reaction_energy_eV": {"rev-vdW-DF2": -0.32, "r²SCAN+rVV10": -0.31, "optB88-vdW": -0.28, "RPBE": 0.17, "range": "0.49 eV, 181% of their mean size (0.04 eV without RPBE)", "signs": "differ, but only by RPBE's"}, "rates": {"about": "By transition-state theory, at kT/h over the highest in free energy of the top and the two sides, with no tunnelling, diffusion or count of equivalent paths. Where two fragments meet, a constant is per site, and is to be multiplied by both coverages. The adsorbate's atoms vibrate harmonically on a rigid slab, with imaginary modes and those under 50 cm⁻¹ raised to that, which understates the entropy of what is loosely bound.", "°C": [200, 300, 400], "forward": {"rev-vdW-DF2_zero_point_change_to_the_top_eV": -0.01, "rev-vdW-DF2_prefactor_over_the_top_at_300_°C_per_s": "6.3e+12", "log10_rate_constant_per_s": {"rev-vdW-DF2": [11.4, 11.7, 11.9], "r²SCAN+rVV10": [10.5, 10.9, 11.3], "optB88-vdW": [11.4, 11.7, 11.9], "RPBE": [7.4, 8.4, 9.2], "range": [4.0, 3.3, 2.7], "range_without_RPBE": [0.9, 0.8, 0.6]}}, "backward": {"rev-vdW-DF2_zero_point_change_to_the_top_eV": -0.01, "rev-vdW-DF2_prefactor_over_the_top_at_300_°C_per_s": "3.3e+13", "log10_rate_constant_per_s": {"rev-vdW-DF2": [8.7, 9.6, 10.2], "r²SCAN+rVV10": [7.9, 8.9, 9.7], "optB88-vdW": [9.1, 10.0, 10.6], "RPBE": [9.9, 10.6, 11.1], "range": [2.0, 1.7, 1.4], "range_without_RPBE": [1.2, 1.1, 0.9]}}}, "in_rev-vdW-DF2": {"apart": {"ZnCl*": "Zn to 3 Co", "Zn*": "Zn to 3 Co", "Cl*": "Cl to 3 Co"}, "along_the_path": {"before": {"eV_against_the_top_on_the_structures_mesh": 0.0, "parting_Zn1–Cl2_Å": 2.41, "bonded": "Zn to 3 Co; Cl to 1 Co"}, "top": {"eV_against_the_top_on_the_structures_mesh": 0.0, "parting_Zn1–Cl2_Å": 2.41, "bonded": "Zn to 3 Co; Cl to 1 Co"}, "after": {"eV_against_the_top_on_the_structures_mesh": -0.39, "parting_Zn1–Cl2_Å": 3.95, "bonded": "Zn to 3 Co; Cl to 3 Co"}}, "at_the_top": {"bonds_to_the_slab_Å": {"Zn1–Co(s)": [2.45, 2.5, 2.5], "Cl2–Co(s)": [2.36]}, "own_bonds_Å": {"Zn1–Cl2": 2.41}, "bader_charge_e": -0.18, "bader_charges_e": {"Zn1": 0.36, "Cl2": -0.54}, "work_function_eV": {"clean": 5.21, "with_it": 4.99}, "d_band_centre_of_the_bonded_atoms_when_clean_eV": -1.39, "moment_of_the_cell_μB": {"clean": 106.89, "with_it": 106.6}, "largest_move_of_a_slab_atom_Å": 0.11, "wavenumbers_cm-1": "18 51 66 117 160 219", "structure_Å": "Zn1 0.00 0.00 1.99; Cl2 2.03 -1.21 2.43; Co(s) 1.20 0.79 -0.05; Co(s) -0.08 -1.43 -0.05; Co(s) -1.29 0.74 0.04; Co(s) 2.42 -1.40 0.11"}}, "run_times": ["a search for a fragment's poses with the learned potential PET-MAD (66 atoms): 152 s on 16 vCPUs (Intel Xeon).", "a search for a step's saddles with the learned potential PET-MAD (66 atoms): 703 s on 16 vCPUs (AMD EPYC).", "rev-vdW-DF2 search for a saddle and its ends in our DFT code, with the learned potential PET-MAD choosing the steps, 2 runs (66 atoms): 726 to 9,661 s each on 16 vCPUs (AMD EPYC, Intel Xeon).", "rev-vdW-DF2 relaxation of a slab in our DFT code (64 atoms): 82 s on 16 vCPUs (Intel Xeon).", "rev-vdW-DF2 single point on a slab in our DFT code, with a search for lower electronic states, 3 runs (64 to 66 atoms): 138 to 294 s each on 16 vCPUs (AMD EPYC, Intel Xeon).", "r²SCAN+rVV10 single point on a slab in our DFT code, with a search for lower electronic states, 2 runs (64 to 66 atoms): 241 to 532 s each on 16 vCPUs (AMD EPYC, Intel Xeon).", "optB88-vdW single point on a slab in our DFT code, with a search for lower electronic states, 2 runs (64 to 66 atoms): 175 to 277 s each on 16 vCPUs (AMD EPYC, Intel Xeon).", "RPBE single point on a slab in our DFT code, with a search for lower electronic states, 2 runs (64 to 66 atoms): 124 to 160 s each on 16 vCPUs (AMD EPYC).", "searches for saddles and their ends with a learned potential, and not DFT (66 atoms): 12 s on one shared H100.", "rev-vdW-DF2 force constants of an adsorbate by finite differences in our DFT code (66 atoms): 288 s on 16 vCPUs (AMD EPYC)."]}